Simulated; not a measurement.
{"formula": "SmTaO4", "space_group": "P2/c", "property": "elastic stiffness", "method": {"name": "r²SCAN, from the stresses under strains of about 1% with the atoms relaxed, at 0 K", "program": "our DFT code", "known_error": "In our tests of r²SCAN on semiconductors and insulators without moments, the bulk modulus was typically 6% from the measured one (167 crystals), and the shear modulus 4%, mostly too high (57)."}, "notes": ["The constants are the independent ones, in Voigt's notation, with x along a and y in the plane of a and b.", "The first three moduli are a polycrystal's, as Hill's means of Reuss's and Voigt's bounds, and they give the sound speeds and the Debye temperature. The hydrostatic bulk modulus is a single crystal's, in the limit of zero pressure. The minimum conductivity is Cahill's estimate of what vibrations alone would carry in the same solid fully disordered, at high temperature, and isn't the crystal's.", "An elastically stable crystal can still have unstable vibrations.", "With 4f held in the core, any softening from those electrons' order or their response to a strain is left out. In our tests on 19 such crystals of trivalent lanthanides, eight of them elements, the bulk modulus was typically 4% from the measured one.", "The values leave out spin–orbit coupling.", "The remaining notes are on the crystal's structure and ground state.", "Sm is calculated as trivalent, with its 4f electrons held in the core, so their moment and levels are left out. Its PAW file is pslibrary's, regenerated with an added f projector that was set by agreement with VASP.", "Sm's empty 4f level may really lie below the conduction band, and narrow the gap.", "The gap in r²SCAN is usually too narrow, unless a real 4f level lies inside it.", "The ground state's values with spin–orbit coupling are our DFT code's without it, plus the changes that VASP finds in r²SCAN, since our DFT code can't add it with our PAW files that hold 4f electrons in the core."], "values": {"bulk_modulus_GPa": 163, "shear_modulus_GPa": 75.2, "young_modulus_GPa": 196, "poisson_ratio": 0.3, "elastically_stable": true, "elastic_constants_GPa": {"C11": 304, "C12": 105, "C13": 132, "C22": 213, "C23": 101, "C33": 311, "C44": 70.7, "C55": 74.7, "C66": 74.1, "C15": 19.2, "C25": -10.0, "C35": 10.8, "C46": -8.5}, "density_g_per_cm3": 8.52, "hydrostatic_bulk_modulus_GPa": 159, "bulk_modulus_bounds_GPa": [159, 167], "shear_modulus_bounds_GPa": [73.8, 76.6], "universal_anisotropy_index": 0.24, "bulk_over_shear_modulus": 2.17, "young_moduli_along_x_y_z_GPa": [222, 161, 236], "linear_compressibilities_along_x_y_z_per_TPa": [1.53, 3.22, 1.54], "longitudinal_sound_speed_km_per_s": 5.56, "transverse_sound_speed_km_per_s": 2.97, "mean_sound_speed_km_per_s": 3.32, "debye_temperature_K": 422, "minimum_lattice_thermal_conductivity_W_per_m_K": 1.2}, "measured": ["Measured on SmTaO4 (C2/c): density 8.55 g/cm³ (X-ray diffraction)."], "structure": {"cell": {"a": 5.195, "b": 5.54, "c": 5.388, "beta": 96.7}, "sites": [["Sm", "2e", 0, 0.2355, 0.25], ["Ta", "2f", 0.5, 0.6905, 0.25], ["O", "4g", 0.255, 0.089, 0.6063], ["O", "4g", 0.2721, 0.4383, 0.99]], "relaxed_in": "r²SCAN", "starting_structure": "a calculated one from the Materials Project"}, "ground_state": {"method": "r²SCAN", "program": "our DFT code", "energy_above_hull_meV_per_atom": 0, "magnetic_order_without_4f_moments": "none"}, "run_times": {"this_property": ["Our DFT code, r²SCAN relaxation in a fixed cell for the elastic constants, 4 runs (12 atoms, 126 k-points): from 20 s (6 steps) to 28 s (5 steps) on 4 vCPUs (Intel Xeon 6975P-C), summing to 96 s.", "Our DFT code, r²SCAN relaxation in a fixed cell for the elastic constants, 5 runs (12 atoms, 126 k-points): from 8 s (1 step) to 13 s (5 steps) on 16 vCPUs (AMD EPYC), summing to 55 s.", "Together these used 21 vCPU-minutes."]}}